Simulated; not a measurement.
{"formula": "Ba2GaBi4", "space_group": "I4/mmm", "property": "optical response and colour of a metal", "method": {"name": "r²SCAN+rVV10", "program": "dft", "known_error": "In our tests on 21 metals, its reflectance near 633 nm missed the measured one by 4 percentage points in the median, but by 19 to 28 in copper, TiN and AuAl₂, and in an earlier test by 38 in VN."}, "notes": ["The spectrum is that of independent particles, without local fields or spin–orbit coupling. The free electrons' damping isn't calculated, but taken as 0.1 eV. The transitions between bands are smeared by 0.1 eV, and their lifetimes, which would smooth peaks and dips, are left out.", "The lowest plasmon is taken as the first energy at which ε₁ rises through zero with an ε₂ under 2, or under 5 if that zero is sharp. The strongest peak of energy loss can lie far higher. Over 8 eV ε₁ often grazes zero, so the plasmon can be many eV wide, and another zero could have counted. Its energy hasn't been tested against measurement."], "structure": {"cell": {"a": 6.786, "c": 10.764}, "sites": [["Ba", "4c", 0, 0.5, 0], ["Ga", "2a", 0, 0, 0], ["Bi", "8f", 0.25, 0.25, 0.25]], "relaxed_in": "r²SCAN+rVV10", "starting_structure": "a calculated one from the Alexandria database"}, "values": {"unscreened_plasma_energy_of_free_electrons_eV": 5.69, "least_unscreened_plasma_energy_over_polarisations_eV": 2.1, "polarisation_of_plasmon_and_onset": "across c", "lowest_plasmon_eV": 10.38, "interband_onset_eV": null, "reflectance_percent": {"450 nm": 63, "550 nm": 64, "633 nm": 69, "650 nm": 70}, "permittivity_at_633_nm": {"ε1": -11, "ε2": 11}, "interband_ε2": {"0.5 eV": 44, "0.75 eV": 31, "1 eV": 26, "1.25 eV": 21, "1.5 eV": 18, "2 eV": 10, "3 eV": 5.7, "5 eV": 4.6}, "plasmonic_quality_−ε1/ε2_at_633_nm": 0.98, "colour_CIELAB": {"L*": 84, "a*": 1, "b*": 2, "C*": 2}, "sunlight_absorbed_by_an_opaque_piece_percent": 30, "daylight_through_a_10_nm_film_percent": 33, "width_of_hyperbolic_range_eV": 0.0, "absorption_of_a_small_sphere_in_water_um2_per_um3": {"400 to 700 nm": 22, "700 to 1350 nm": 3.3}, "mean_interband_ε2_from_800_to_2500_nm": 26}, "ground_state": {"method": "r²SCAN+rVV10", "program": "dft", "energy_above_hull_meV_per_atom": 152, "magnetic_order": "none"}, "notes_on_the_results": {"notes": ["A reflectance is a flat surface's at normal incidence, and the colour is that of its mirror reflection in daylight. They and ε are means over polarisations. The film is free-standing, and the sunlight is AM1.5G. The sphere is far smaller than the wavelength, and a value for a range is a mean over photon energy.", "The crystal is so anisotropic that the film is calculated from the whole tensor of ε, and not from its mean. The film's value is the daylight that passes through flat grains which are much wider than the wavelength, averaged over all their orientations, for unpolarised light that falls face on. A single crystal 10 nm thick would pass 31 to 36%, depending on its orientation. A film whose grains are far smaller than its thickness would pass 34%, by Bruggeman's effective medium. We haven't tested either model of the grains against a measured film, and grains of a size between them can give a value outside both.", "The free electrons' plasma energy is 5.69 eV (6.8 across c and 2.1 along c). The plasmon is given for light polarised across c, where the crystal conducts best. With the transitions between bands, the lowest plasmon lies at 10.38 eV, where that polarisation's ε₁ rises through zero and ε₂, with the free electrons' part, is 0.66.", "Up to 8 eV, the mean ε₂ of the transitions between bands has a local peak of 7.5 at 3.6 eV. For light polarised across c, the ε₂ of the transitions between bands is already over 1 at 0.3 eV, the lowest energy that is looked at, so no onset is given. A clear window, in which it stays under 1 just above the plasmon, is looked for only where the plasmon lies under 5 eV.", "At 633 nm, by axis, ε is −16 + 9.3i across c and −0.26 + 14i along c. Depending on the polarisation, it reflects 79% across c and 48% along c, a contrast of 31 points.", "The absorption of a small sphere of it in water has no strong, clear peak between 0.5 and 5 eV, but rises to 81 μm² per μm³ by 5 eV. The sphere's plasmon needs ε₁ near −3.5 and a small ε₂.", "From 2.02 eV to 3.68 eV, ε₁ is negative for one polarisation and positive for another, and that is the widest of several such stretches. But to count as hyperbolic it has to be larger in size than ε₂ in both, and no such range is 0.05 eV wide. Within that stretch it comes nearest at 3.28 eV, where ε is −3.8 + 3.8i across c and 3.8 + 10i along c."]}, "run_times": {"this_property": ["r²SCAN+rVV10 single point with independent-particle optics (7 atoms, 245 k-points, 124 bands, k·p interpolation between the k-points): 93 s on 4 vCPUs (Intel Xeon)."]}}